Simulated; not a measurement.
{"formula": "Ba2AgZn", "space_group": "P4/mmm", "property": "Bader charges", "method": {"name": "r²SCAN, with Bader's analysis of the density", "program": "our DFT code", "known_error": "In our tests on over 100 crystals, our DFT code's and VASP's mean charges of an element differed by 0.01 e in the median, and by about 0.3 e at most, in perchlorates, where our DFT code's match a calculation with all the electrons."}, "notes": ["A Bader charge is not an oxidation state: in a salt it's usually smaller, and in an alloy it also counts how the atoms share the space.", "Our own script averages the atoms' charges, and gives any maximum of the density on a bond between two like atoms of a non-metal or metalloid to those atoms.", "Electrons between the atoms, as in an electride, count as an atom's unless the density has a maximum there."], "caution": "The crystal's structure or ground state is in some doubt; see the notes after the results.", "values": {"mean_charges_e": {"Ba": 1.09, "Ag": -1.13, "Zn": -1.04}, "mean_basin_volumes_Å3": {"Ba": 30.8, "Ag": 38.0, "Zn": 36.2}}, "structure": {"cell": {"a": 5.782, "c": 4.064}, "sites": [["Ba", "2e", 0, 0.5, 0.5], ["Ag", "1a", 0, 0, 0], ["Zn", "1c", 0.5, 0.5, 0]], "relaxed_in": "r²SCAN", "starting_structure": "a calculated one from the Alexandria database"}, "ground_state": {"method": "r²SCAN", "program": "our DFT code", "energy_above_hull_meV_per_atom": 43, "magnetic_order": "none"}, "notes_on_the_results": {"notes": ["The remaining notes are on the crystal's structure and ground state.", "Another structure of this formula, one from OQMD in space group Amm2, lies 22 meV per atom below the crystal."]}, "run_times": {"this_property": ["Our DFT code, r²SCAN single point with Bader charges (4 atoms, 1,568 k-points): 23 s on 4 vCPUs (Intel Xeon)."]}}